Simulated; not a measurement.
{"subject": "A step of wet etching: the Ti–O bond of TiF₃–OSi(OH)₃, attacked in water by water, with 3 further water molecules", "context": "The cluster is a free molecule that stands for one site of a silicate of Ti, with no lattice to hold it. A metal starts with at most four neighbours here, fewer than it has in many solids, and so may react far more easily than its film. Its levels include its uptake of water, which is taken to be fast, so they aren't like for like with a nonmetal's. It can take up only the case's own few waters, which it shares with any second metal, so it may still have too few. The etchant is met in rinses and every aqueous bath. Clusters and etchants are crossed systematically, so this needn't be a workable etch, and one step's rate isn't a film's etch rate.", "cluster_smiles": "O[Si](O)(O)[O:2][Ti:1]([F])([F])[F]", "etchant_smiles": "[OH2:3]", "numbered_atoms": "1 is the centre, 2 leaves it, and 3 or an atom like it attacks. Protons on N, O, S and halogens are free to move, so the names are of the starting forms.", "total_charge": 0, "method": {"search": "A learned potential (OrbMol-v2), with a correction for the solvent that we fitted to DFT, searched at random for the complexes, intermediates and saddles, with protons passing directly or by way of the other molecules. It kept only paths on which the named etchant breaks the named bond, though a water may bind the centre too, and which leave the cluster's other bonds whole. So an attack by another of the molecules, on another bond or on a capping group may be faster. It also left out structures with a further bridge to a metal, which can be much lower. Most of that search ran on a quicker network that we taught to copy the potential, which then refined the lowest. A second search tried more of the waters on each metal, and other ways of sharing them and their protons, at the minima and saddles of the likelier paths, and a third did so again at those that then seemed to decide the barrier. DFT converged those that seemed clearly lower, and ωB97M-V chose among them. B3LYP-D4 binds each of a metal's ligands about 10 kJ/mol more weakly than ωB97M-V. That, and its liking for H₃O⁺, were then allowed for in choosing those forms, the paths and the side wells. All structures are closed shells, so no path by way of radicals, or of the solid's own electrons and holes, was searched.", "structures_and_vibrations": "B3LYP-D4 in PySCF, in a C-PCM continuum of water with SMD's radii (but at least 2 Å for metals), then converged the lowest candidates, followed each saddle downhill to both its ends by relaxations in short steps, and gave the vibrations, by differences of its forces. Its basis is def2-SVP on H to F, and def2-TZVP on heavier atoms without the main groups' f functions, with diffuse functions on N, chalcogens and halogens. Every structure, vibration and energy here is from DFT or beyond. ", "energies": "Final energies are single points by PySCF, in the def2-TZVPD basis with density fitting, in SMD's continuum of water at 25 °C, with SMD18's radii for Br and I and at least 2 Å for each metal. Elements past Kr have def2's scalar-relativistic core potentials, and there is no other relativity, no spin–orbit coupling and no counterpoise correction. The second continuum is C-PCM, with 1.2 times the van der Waals radii (1.32 Å for H, and at least 2.4 Å for metals) and no surface tensions. The values in a vacuum are on the same structures. There most ions with two or more negative charges don't bind their last electrons, which only the basis holds in. CCSD(T) is a composite estimate of its basis limit in a vacuum, with ωB97M-V's solvation energy added: Hartree–Fock in quadruple zeta, MP2's correlation extrapolated from triple and quadruple zeta (both by PySCF), and Psi4's DLPNO-CCSD(T) less its local MP2 in triple zeta, with its normal cut-offs, but for a tight one on pairs and looser ones on triples. The bases are jun-cc-pV(n+d)Z for H, B to F and Al to Cl, cc-pwCVnZ for the d block, and aug-cc-pwCVnZ less its highest diffuse shell for the heavier p block, with core potentials from Cu on. The d block's outer cores and the heavier p block's d shells are correlated, and other cores are frozen. On 14 small reactions of ours, the local approximation was 0.014 eV (0.6% of their mean size) from canonical CCSD(T) on average, and at most 0.04 eV (3%), and bound every complex a little too weakly.", "charges_and_bond_orders": "Charges, Wiberg's bond orders (both in intrinsic atomic orbitals) and frontier levels are ωB97M-V's in SMD. Atoms are numbered by their lines in that point's own structure, and angles are in degrees.", "free_energies": "A free energy adds to each method's energy the zero-point and thermal terms of a rigid rotor and harmonic oscillator, with Grimme's free-rotor entropy for soft modes, at 1 mol/L. Each state is the lowest arrangement that was found for it, with no symmetry number or entropy of conformers, so values are for one bond. Changes of conformer and of hydrogen bonds, the moves of protons away from an intermediate's centre or within the reactants' and products' complexes, and a metal's uptake of water are all taken to be fast.", "barriers_and_rates": "The barrier is the largest rise in free energy along the path, from the separate reactants, their complex, or any intermediate that is reached before that rise's top. B3LYP-D4, with estimated thermal terms, judges which minima off the path are so reached. But where such a minimum seemed deep enough to raise the barrier, and its way in lay within about 30 kJ/mol of that top, ωB97M-V at 25 °C settles it for all methods. Every method's barrier is along the path that is lowest by ωB97M-V, which needn't be its own lowest. Rates are Eyring's, with no tunnelling or recrossing. The continuum is that of pure water at 25 °C at every temperature, which is a rough stand-in for a hot or concentrated bath, and its own entropy is counted in the energy. Bringing molecules together costs a gas's entropy here, so a barrier from the separate reactants probably grows too fast with temperature, by roughly 15 kJ/mol in 100 K, and these rates give no reliable activation energy."}, "known_errors": "These calculations missed their check against measurements, in every method. On 31 measured rates of molecules in water, ωB97M-V's barriers are 13 kJ/mol (17%) off on average, which is over a hundredfold in rate. It orders 49 of 53 clearly different pairs of molecules' rates rightly, but its differences are about as far off as the measured ones are large. Against 19 etch rates of Si, Ge and their compounds, each taken as one site's barrier, it's 27 kJ/mol (30%) off, and orders only 16 of 21 clear pairs rightly, so it doesn't predict selectivities. Its 22 activation energies are 30 kJ/mol (51%) too low on average. No molecule tested an oxidation, fluoride's attack on Si, or any bond of Si or Ge but Si–O, and nothing tested HfO₂, ZrO₂, a low-k film or any III–V compound but AlN. For metals, ωB97M-V's barriers are 15 kJ/mol (29%) too low on average for eight exchanges on dissolved Al and Ga. Against nine etch rates of metals' oxides they are 44 (54%) too low, and order only 8 of 14 clear pairs rightly. In our own tests, three new searches in place of the one, with an earlier and less thorough way of following them up, moved 102 barriers by 4 kJ/mol (6%) on average, 13 of them by over 10, and by at most 26. Converging and vibrating the structures again in a triple-zeta basis on every atom moved 21 smaller cases' barriers by 1.2 kJ/mol (1.4%) on average, and by at most 4. The forces leave out the grid's response. Adding it, on a finer grid, moved 34 structures' free energies by 0.3 kJ/mol on average (0.4% of a typical barrier), and by at most 3.", "separate_reactants": {"about": "The zero of every level is the cluster alone at 1 mol/L, and the etchant together with its waters at 13.8 mol/L, which is pure water's 55.3 shared among such clusters, each in the continuum. Its metal has taken up no more water there, so the other levels include any that it then binds.", "cluster": {"centre": "Ti6", "centre's_charge": 1.73, "centre's_neighbours": [{"atoms": "Ti6–O5", "group": "O(Si), which leaves", "length_ang": 1.76, "bond_order": 1.07, "charge": -0.83, "hydrogen_bonds_accepted": 0}, {"atoms": "Ti6–F7", "group": "F", "length_ang": 1.775, "bond_order": 0.85, "charge": -0.47, "hydrogen_bonds_accepted": 0, "angle_from_the_leaving_atom": 109}, {"atoms": "Ti6–F8", "group": "F", "length_ang": 1.775, "bond_order": 0.85, "charge": -0.47, "hydrogen_bonds_accepted": 0, "angle_from_the_leaving_atom": 109}, {"atoms": "Ti6–F9", "group": "F", "length_ang": 1.776, "bond_order": 0.85, "charge": -0.47, "hydrogen_bonds_accepted": 0, "angle_from_the_leaving_atom": 109}], "highest_filled_eV": -11.649, "lowest_empty_eV": -0.108}, "etchant_with_its_waters": {"molecules": "4 H₂O", "highest_filled_eV": -11.552}}, "mechanism": "hydrolysis, in which the metal's uptake of water isn't counted as a step of its own", "lowest_path_found": [{"point": "the reactants' complex", "molecules": "SiTiH₇O₆F₃ + 2 H₂O", "free_energy_at_25_C_kJ_per_mol": {"ωB97M-V": -47.6, "PBE0-D3(BJ)": -37.5, "r²SCAN-D4": -50.9, "LC-ωPBE-D3(BJ)": -36.9, "ωB97M-V in C-PCM": -59.6}, "energy_without_thermal_terms_by_ωB97M-V_kJ_per_mol": -114.1, "centre": "Ti6", "centre's_charge": 1.61, "centre's_neighbours": [{"atoms": "Ti6–O5", "group": "O(Si), which leaves", "length_ang": 1.839, "bond_order": 0.86, "charge": -0.9, "hydrogen_bonds_accepted": 0}, {"atoms": "Ti6–F7", "group": "F", "length_ang": 1.817, "bond_order": 0.78, "charge": -0.51, "hydrogen_bonds_accepted": 0, "angle_from_the_leaving_atom": 97}, {"atoms": "Ti6–F8", "group": "F", "length_ang": 1.859, "bond_order": 0.67, "charge": -0.56, "hydrogen_bonds_accepted": 0, "angle_from_the_leaving_atom": 163}, {"atoms": "Ti6–F9", "group": "F", "length_ang": 1.817, "bond_order": 0.78, "charge": -0.51, "hydrogen_bonds_accepted": 0, "angle_from_the_leaving_atom": 97}, {"atoms": "Ti6–O12", "group": "OH₂", "length_ang": 2.159, "bond_order": 0.32, "charge": -0.72, "hydrogen_bonds_accepted": 0, "angle_from_the_leaving_atom": 86}, {"atoms": "Ti6–O13", "group": "OH₂", "length_ang": 2.144, "bond_order": 0.33, "charge": -0.72, "hydrogen_bonds_accepted": 0, "angle_from_the_leaving_atom": 86}]}, {"point": "held point 1", "what": "No lower saddle was found for this part, in which Ti6–O5 breaks. In its place this is the structure relaxed with O5–Ti6 held apart, from which DFT falls to the bonded side when it's let go.", "force_left_on_that_bond_eV_per_ang": 0.03, "free_energy_at_25_C_kJ_per_mol": {"ωB97M-V": -7.9, "PBE0-D3(BJ)": -1.4, "r²SCAN-D4": -11.7, "LC-ωPBE-D3(BJ)": -1.3, "ωB97M-V in C-PCM": -6.1}, "energy_without_thermal_terms_by_ωB97M-V_kJ_per_mol": -60.5, "centre": "Ti6", "centre's_charge": 1.65, "centre's_neighbours": [{"atoms": "Ti6–O5", "group": "OH(Si), which leaves", "length_ang": 3.639, "bond_order": 0, "charge": -0.93, "hydrogen_bonds_accepted": 0}, {"atoms": "Ti6–F7", "group": "F", "length_ang": 1.85, "bond_order": 0.66, "charge": -0.54, "hydrogen_bonds_accepted": 1, "angle_from_the_leaving_atom": 73}, {"atoms": "Ti6–F8", "group": "F", "length_ang": 1.82, "bond_order": 0.75, "charge": -0.53, "hydrogen_bonds_accepted": 0, "angle_from_the_leaving_atom": 71}, {"atoms": "Ti6–F9", "group": "F", "length_ang": 1.817, "bond_order": 0.77, "charge": -0.52, "hydrogen_bonds_accepted": 0, "angle_from_the_leaving_atom": 87}, {"atoms": "Ti6–O12", "group": "OH₂", "length_ang": 2.064, "bond_order": 0.41, "charge": -0.71, "hydrogen_bonds_accepted": 0, "angle_from_the_leaving_atom": 67}, {"atoms": "Ti6–O13", "group": "OH", "length_ang": 1.779, "bond_order": 1.12, "charge": -0.71, "hydrogen_bonds_accepted": 0, "angle_from_the_leaving_atom": 168}]}, {"point": "the products' complex", "molecules": "TiH₅O₃F₃ + SiH₄O₄ + H₂O", "free_energy_at_25_C_kJ_per_mol": {"ωB97M-V": -28.0, "PBE0-D3(BJ)": -15.0, "r²SCAN-D4": -29.5, "LC-ωPBE-D3(BJ)": -16.1, "ωB97M-V in C-PCM": -32.3}, "energy_without_thermal_terms_by_ωB97M-V_kJ_per_mol": -88.5, "centre": "Ti6", "centre's_charge": 1.62, "centre's_neighbours": [{"atoms": "Ti6–O5", "group": "OH(Si), which leaves", "length_ang": 4.105, "bond_order": 0, "charge": -0.89, "hydrogen_bonds_accepted": 1}, {"atoms": "Ti6–F7", "group": "F", "length_ang": 1.815, "bond_order": 0.78, "charge": -0.51, "hydrogen_bonds_accepted": 0}, {"atoms": "Ti6–F8", "group": "F", "length_ang": 1.829, "bond_order": 0.75, "charge": -0.53, "hydrogen_bonds_accepted": 0}, {"atoms": "Ti6–F9", "group": "F", "length_ang": 1.869, "bond_order": 0.64, "charge": -0.54, "hydrogen_bonds_accepted": 1}, {"atoms": "Ti6–O11", "group": "OH₂", "length_ang": 2.22, "bond_order": 0.28, "charge": -0.73, "hydrogen_bonds_accepted": 0}, {"atoms": "Ti6–O12", "group": "OH₂", "length_ang": 2.168, "bond_order": 0.32, "charge": -0.73, "hydrogen_bonds_accepted": 0}, {"atoms": "Ti6–O13", "group": "OH", "length_ang": 1.829, "bond_order": 0.97, "charge": -0.72, "hydrogen_bonds_accepted": 1}]}], "barrier": {"at_25_C_kJ_per_mol": {"ωB97M-V": 39.7, "PBE0-D3(BJ)": 36.1, "r²SCAN-D4": 39.2, "LC-ωPBE-D3(BJ)": 35.6, "ωB97M-V in C-PCM": 53.5}, "range_over_the_methods_kJ_per_mol": 17.9, "that_range_as_percent_of_ωB97M-V's_barrier": 45, "by_ωB97M-V_it_runs": "from the reactants' complex to held point 1", "its_parts_by_ωB97M-V_kJ_per_mol": {"energy_in_a_vacuum": 56.3, "the_continuum": -2.8, "zero_point_energy": -9.8, "thermal_enthalpy": 2.3, "minus_T_times_entropy": -6.3}, "the_same_rise_by_the_structures'_B3LYP-D4_kJ_per_mol": 37.8}, "rates": [{"celsius": 25, "barrier_by_ωB97M-V_kJ_per_mol": 39.7, "log10_of_the_rate_per_second_in_pure_water": {"ωB97M-V": 5.8, "PBE0-D3(BJ)": 6.5, "r²SCAN-D4": 5.9, "LC-ωPBE-D3(BJ)": 6.6, "ωB97M-V in C-PCM": 3.4}}, {"celsius": 80, "barrier_by_ωB97M-V_kJ_per_mol": 39.2, "log10_of_the_rate_per_second_in_pure_water": {"ωB97M-V": 7.1, "PBE0-D3(BJ)": 7.6, "r²SCAN-D4": 7.1, "LC-ωPBE-D3(BJ)": 7.7, "ωB97M-V in C-PCM": 5.0}}, {"celsius": 160, "barrier_by_ωB97M-V_kJ_per_mol": 38.7, "log10_of_the_rate_per_second_in_pure_water": {"ωB97M-V": 8.3, "PBE0-D3(BJ)": 8.7, "r²SCAN-D4": 8.4, "LC-ωPBE-D3(BJ)": 8.8, "ωB97M-V in C-PCM": 6.6}}], "net_reaction": {"about": "That bond's reaction with the neutral reagent, between separate molecules in the continuum with no explicit water, each at 1 mol/L but for water, which is pure. Against eight measured equilibria, ωB97M-V's net reactions are 28 kJ/mol (109%) too favourable for the four in which HF replaces a borate's OH, and 6 (47%) off on average for the rest.", "smiles": "O + O[Si](O)(O)[O][Ti]([F])([F])[F] >> O[Si](O)(O)O + [OH][Ti]([F])([F])[F]", "free_energy_at_25_C_kJ_per_mol": {"ωB97M-V": -0.8, "PBE0-D3(BJ)": 1.4, "r²SCAN-D4": -0.6, "LC-ωPBE-D3(BJ)": 1.3, "CCSD(T)": 0.3, "ωB97M-V in C-PCM": 0.6}, "energy_without_thermal_terms_by_ωB97M-V_kJ_per_mol": 22.0}, "starts_in_the_search": 12431, "doubts": ["Some of these results are doubtful; see the notes after them."], "series": ["MF₃–OSi(OH)₃, in which what changes is the element M", "TiF₃–OSi(OH)₃ with each etchant"], "structures_ang": {"the separate cluster": ["O -1.096 0.666 -1.895", "Si -1.030 0.246 -0.325", "O -1.515 1.604 0.430", "O -1.903 -1.079 0.053", "O 0.498 -0.165 0.115", "Ti 2.173 -0.398 0.604", "F 3.035 -1.294 -0.663", "F 2.939 1.186 0.841", "F 2.221 -1.313 2.125", "H -0.870 0.013 -2.575", "H -1.592 1.612 1.396", "H -2.860 -1.077 -0.107"], "the reactants' complex": ["O 1.846 -1.735 -0.090", "Si 1.069 -1.046 -1.378", "O 1.190 -1.970 -2.721", "O 1.764 0.361 -1.821", "O -0.451 -0.853 -0.866", "Ti -2.148 -0.310 -0.413", "F -2.784 -0.097 -2.102", "F -3.580 0.583 0.367", "F -2.860 -1.961 -0.151", "O 1.163 2.007 0.301", "O 1.168 -0.109 2.038", "O -1.360 1.698 -0.507", "O -1.454 -0.316 1.616", "H 2.784 -1.963 -0.189", "H 0.855 -2.879 -2.695", "H 1.685 1.083 -1.155", "H 1.521 2.875 0.544", "H 1.280 1.418 1.083", "H 1.528 -0.263 2.925", "H 1.554 -0.799 1.450", "H -0.432 1.878 -0.185", "H -1.931 2.372 -0.106", "H -0.480 -0.233 1.822", "H -1.929 0.261 2.234"], "held point 1": ["O 1.612 -1.680 0.895", "Si 2.076 -0.121 1.010", "O 3.373 -0.173 2.008", "O 2.570 0.509 -0.421", "O 0.887 0.831 1.604", "Ti -1.238 1.663 -1.231", "F 0.299 0.905 -1.928", "F -2.121 2.096 0.300", "F -0.416 3.283 -1.265", "O 0.049 -2.254 -1.289", "O -1.497 -0.424 2.165", "O -1.543 -0.248 -0.512", "O -2.439 1.728 -2.541", "H 1.074 -1.947 0.113", "H 3.730 0.660 2.352", "H 1.858 0.728 -1.055", "H 0.503 -2.125 -2.138", "H -0.353 -3.137 -1.342", "H -1.454 -1.307 2.565", "H -2.184 0.053 2.657", "H -0.980 -0.995 -0.852", "H -1.614 -0.356 0.475", "H -2.247 1.908 -3.479", "H 0.055 0.403 1.910"], "the products' complex": ["O -1.378 -1.426 -3.896", "Si -0.726 -1.083 -2.443", "O 0.609 -2.013 -2.354", "O -1.815 -1.372 -1.265", "O -0.324 0.516 -2.276", "Ti 1.289 -0.509 1.357", "F 1.732 -1.805 2.548", "F 2.663 0.594 1.846", "F -0.393 -1.254 1.030", "O -1.496 2.186 1.799", "O 0.209 0.476 3.028", "O 0.529 1.193 0.248", "O 2.047 -1.146 -0.180", "H -2.227 -1.029 -4.142", "H 1.205 -1.804 -1.595", "H -1.465 -1.341 -0.349", "H -1.568 3.120 2.053", "H -2.403 1.894 1.615", "H -0.487 1.123 2.749", "H 0.783 0.951 3.650", "H 0.240 0.993 -0.676", "H -0.227 1.662 0.675", "H 2.907 -0.829 -0.507", "H 0.297 0.903 -2.913"]}, "notes_on_the_results": {"doubts": ["The highest point of the climb is held point 1, and no saddle, so the barrier is only a rough one."]}, "run_times": ["search by a learned potential (OrbMol-v2) plus a model of solvation (24 atoms): 431 s on 32 vCPUs (AMD EPYC).", "convergence of saddles, with the descents to their ends, by B3LYP-D4 in C-PCM water, in PySCF (24 atoms): 708 s on 8 vCPUs (AMD EPYC).", "relaxation of the lowest candidates by B3LYP-D4 in C-PCM water, in PySCF, 3 runs (12 to 24 atoms): 424 to 824 s each on 8 vCPUs (AMD EPYC, Intel Xeon).", "search by a learned potential (OrbMol-v2) plus a model of solvation, 6 runs (12 to 24 atoms): 88 to 983 s each on 16 vCPUs (AMD EPYC, Intel Xeon).", "vibrations by B3LYP-D4 in C-PCM water, in PySCF, 4 runs (12 to 24 atoms): 211 to 1,020 s each on 16 vCPUs (AMD EPYC, Intel Xeon).", "def2-TZVPD single points in PySCF, in four functionals in SMD water, and in ωB97M-V also in C-PCM and a vacuum, 3 runs (24 atoms): 707 to 766 s each on 8 vCPUs (AMD EPYC).", "relaxation of the lowest candidates by B3LYP-D4 in C-PCM water, in PySCF, 4 runs (3 to 12 atoms): 17 to 133 s each on 4 vCPUs (AMD EPYC).", "vibrations by B3LYP-D4 in C-PCM water, in PySCF, 4 runs (3 to 12 atoms): 7 to 235 s each on 4 vCPUs (AMD EPYC, Intel Xeon).", "search by a learned potential (OrbMol-v2) plus a model of solvation, 3 runs (3 to 9 atoms): 10 to 208 s each on 4 vCPUs (AMD EPYC).", "def2-TZVPD single points in PySCF, in four functionals in SMD water, and in ωB97M-V also in C-PCM and a vacuum, 5 runs (3 to 12 atoms): 18 to 465 s each on 4 vCPUs (AMD EPYC, Intel Xeon)."]}